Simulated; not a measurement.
{"formula": "CsTiP2O7", "space_group": "P2_1/c", "property": "orbital make-up of the electronic states", "method": {"name": "r²SCAN+U (U = 1.4 eV on Ti), with Löwdin's projections of the states", "program": "our DFT code", "known_error": "In our tests on eleven compounds of Cr to Ni, VASP's U, which acts on other orbitals than our DFT code's, gave the d states 1 to 9 points more of the valence edge, in one made the lowest empty state another band's, and moved the d states' centre up by up to 0.4 eV and the anion's p down by up to 0.6 in the five where those were compared, while another choice of orbitals often changes a share by 10 to 60% of itself."}, "notes": ["Our DFT code projects the states on free atoms' orbitals, made orthogonal by Löwdin's method, and our own script averages over energy, so counts and shares are approximate.", "A shell's centre is the mean energy of the middle 80% of its filled states, over all its element's atoms, and its marks are the means around their 10% and 90% points. Its count includes its share of the bonds, so a formally empty shell has one too.", "What a shell has below the lowest energy that is counted, as in the 2s bands of N, O and F, is left out, so its count can be short.", "Energies are from the valence-band top, and states are counted down to −12 eV, or −17 for Cs 5p. A shell may have gaps between its marks, so its centre is a mean and needn't be a level. Weight in a distant band can pull a mark far out, and the centre too.", "The U lowers the filled states of the shell that it acts on and raises the empty ones, so these figures depend on its size.", "The shares of the highest filled and the lowest empty state are means over any states that are degenerate with them. Those within 0.3 eV can differ, since a flatter band nearby can outweigh that state.", "The rest of the states lies in shells that aren't named, such as most elements' outer s, or in no orbital, as between the atoms. Most metals' empty p shells aren't projected on, so their neighbours' counts and shares take in part of that weight.", "The empty d shell of Cs isn't projected on, so the other atoms' shares take in part of that weight.", "These states are calculated without spin–orbit coupling, which would split Cs 5p.", "The remaining notes are on the crystal's structure and ground state.", "r²SCAN+U can choose the wrong magnetic order, or give one to a crystal that really has none.", "A U can give moments to a compound with one d electron that really has none, as it does the metal SrVO₃, and VO₂, whose ions really pair."], "caution": "The crystal's structure or ground state is in some doubt; see the notes after the results.", "values": {"filled_shells": {"Cs 5p": {"electrons_per_atom": 6.0, "centre_eV": -8.22, "lower_mark_eV": -8.6, "upper_mark_eV": -6.7}, "Ti 3d": {"electrons_per_atom": 2.0, "centre_eV": -3.26, "lower_mark_eV": -8.2, "upper_mark_eV": 0.0}, "P 3p": {"electrons_per_atom": 1.0, "centre_eV": -7.36, "lower_mark_eV": -8.8, "upper_mark_eV": -4.5}, "O 2p": {"electrons_per_atom": 4.9, "centre_eV": -5.13, "lower_mark_eV": -8.4, "upper_mark_eV": -3.1}}, "shares_within_0.3_eV_of_the_valence_band_top_percent": {"Ti 3d": 83, "O 2p": 13, "P 3p": 1, "the rest": 2}, "shares_within_0.3_eV_of_the_conduction_band_bottom_percent": {"Ti 3d": 87, "O 2p": 8, "P 3p": 2, "the rest": 3}, "shares_of_the_highest_filled_state_percent": {"Ti 3d": 82, "O 2p": 15, "P 3p": 1, "the rest": 2}, "shares_of_the_lowest_empty_state_percent": {"Ti 3d": 89, "O 2p": 5, "P 3p": 3, "the rest": 3}, "other_spins_edge_below_the_valence_band_top_eV": 2.48, "other_spins_edge_above_the_conduction_band_bottom_eV": 0.66, "top_and_bottom_have_opposite_spins": false}, "structure": {"cell": {"a": 7.774, "b": 10.297, "c": 8.375, "beta": 104.73}, "sites": [["Cs", "4e", 0.1976, 0.1982, 0.0455], ["Ti", "4e", 0.2393, 0.6016, 0.2586], ["P", "4e", 0.1316, 0.5955, 0.8311], ["P", "4e", 0.4267, 0.6293, 0.6822], ["O", "4e", 0.0057, 0.0016, 0.7654], ["O", "4e", 0.0912, 0.7337, 0.7685], ["O", "4e", 0.1573, 0.5852, 0.0157], ["O", "4e", 0.3194, 0.5539, 0.797], ["O", "4e", 0.3215, 0.6036, 0.5054], ["O", "4e", 0.3896, 0.0699, 0.7747], ["O", "4e", 0.4357, 0.7276, 0.2277]], "relaxed_in": "r²SCAN+U (U = 1.4 eV on Ti)", "starting_structure": "a measured one from the Crystallography Open Database"}, "ground_state": {"method": "r²SCAN+U", "program": "our DFT code", "energy_above_hull_meV_per_atom": 0, "magnetic_order": "ferromagnetic", "kind_of_order_is_decided_in_this_method": false}, "notes_on_the_results": {"notes": ["The highest energy at which Cs 5p holds most of the states is −8.07 eV, with no empty range between that and the next filled states.", "The remaining notes are on the crystal's structure and ground state.", "The magnetic order is undecided, since the lowest states are too close to rank with confidence.", "The gap depends on the order: in r²SCAN+U and on the same k-points, another state, with opposed spins and no net moment, has a gap that is 0.09 eV wider.", "The electrons with a U may settle in several states, and this is the lowest that a search found in this cell."]}, "run_times": {"this_property": ["Our DFT code, r²SCAN+U single point with density of states (44 atoms, 36 k-points, 336-point k-mesh for the density of states, spin-polarised): 5.0 min on 16 vCPUs (AMD EPYC)."]}}